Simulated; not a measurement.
{"formula": "Zr2Cr4Co3C3", "space_group": "C2/c", "property": "plasma frequency and Fermi velocity", "method": {"name": "r²SCAN", "program": "The DFT code and BoltzTraP2 26.3.1", "known_error": "In our tests on 28 metals, its plasma frequencies missed the measured ones by 13% in the median and were mostly too high, most of all in the magnets Fe and FeSn, at 1.7 and 2.6 times the measured."}, "notes": ["BoltzTraP2 interpolated the bands from 1587 irreducible k-points. The sums over the Fermi surface are at 300 K, without spin–orbit coupling. The plasma frequency is Drude's, unscreened. All electrons are taken to have one mean free path λ, which isn't calculated. Correlations that make electrons heavier are left out.", "These are the figures of the magnetic order that is given, and can change much with that order.", "The remaining notes are on the crystal's structure and ground state.", "r²SCAN puts the magnetic metals Cr, Fe and Co too low in energy beside many of their compounds, so one that has been made can seem unstable, most of all where that element is among its competing phases.", "r²SCAN can give a metal moments that are too large, or that the real one lacks, and can choose the wrong order."], "caution": "The crystal's structure or ground state is in some doubt; see the notes after the results.", "structure": {"cell": {"a": 8.814, "b": 5.101, "c": 12.84, "beta": 104}, "sites": [["Zr", "8f", 0.0389, 0.0819, 0.8809], ["Cr", "8f", 0.1114, 0.4089, 0.0816], ["Cr", "8f", 0.2254, 0.4202, 0.4184], ["Co", "4e", 0, 0.4182, 0.25], ["Co", "8f", 0.2501, 0.1665, 0.2503], ["C", "4c", 0.25, 0.25, 0], ["C", "8f", 0.0871, 0.2614, 0.4999]], "relaxed_in": "r²SCAN", "starting_structure": "a calculated one from the Open Quantum Materials Database"}, "values": {"plasma_frequency_eV": 1.77, "rms_fermi_velocity_1e5_m_per_s": 1.56, "resistivity_times_mean_free_path_1e-16_ohm_m2": 27.5, "lowest_plasma_frequency_eV": 1.31, "highest_plasma_frequency_eV": 2.01, "resistivity_times_mean_free_path_along_best_axis_1e-16_ohm_m2": 22.2, "resistivity_times_mean_free_path_along_worst_axis_1e-16_ohm_m2": 43.3, "spin_polarisation_of_current_percent": -13}, "ground_state": {"method": "r²SCAN", "program": "dft", "energy_above_hull_meV_per_atom": 127, "magnetic_order": "ferromagnetic", "kind_of_order_is_decided_in_this_method": false}, "notes_on_the_results": {"notes": ["The plasma frequency is 2.01 eV along a, 1.89 along b and 1.31 normal to the ab plane, with a root mean square of 1.77.", "The resistivity times λ is 22.2 × 10⁻¹⁶ Ω m² along a, 24.5 along b and 43.3 normal to the ab plane, with a harmonic mean of 27.5.", "The mean plasma frequency is 1.16 eV for the majority spin and 1.33 eV for the minority spin, which add in squares. In these sums the two spins have 0.31 and 0.27 states per eV and atom, with root-mean-square velocities of 1.40 and 1.72 × 10⁵ m/s. With one relaxation time, the current's spin polarisation is 13%, in favour of the minority spin.", "The remaining notes are on the crystal's structure and ground state.", "The magnetic order is undecided, since the lowest states are too close to rank with confidence."]}, "run_times": {"this_property": ["r²SCAN single point with band energies, 17 runs (24 atoms, 300 k-points, spin-polarised): from 54 s (bands at 201 k-points) to 5.1 min (bands at 160 k-points) on 16 vCPUs, summing to 38 min.", "BoltzTraP2, band interpolation and Boltzmann transport, 4 runs (24 atoms, 26 bands): from 6 s (86 irreducible k-points) to 19 s (1,587 irreducible k-points) on 4 vCPUs (Intel Xeon), summing to 41 s.", "Together these used 10 vCPU-hours."]}}